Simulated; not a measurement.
{"formula": "Cs2S2O6", "space_group": "P6_3mc", "property": "band gap under pressure", "method": {"name": "r²SCAN, from cells of slightly less and more volume with the shape and atoms relaxed, at 0 K", "program": "dft", "known_error": "In our tests of r²SCAN on nine mostly stiff crystals without moments, the gap's dE/d ln V was on average 1.0 eV from the measured one and its dE/dP 7 meV per GPa, though a soft crystal's error per GPa can be many times that."}, "notes": ["The remaining notes are on the crystal's structure and ground state.", "The gap in r²SCAN is typically 20 to 30% too narrow, by our tests."], "values": {"gap_slope_with_pressure_meV_per_GPa": 94.2, "gap_slope_with_log_volume_eV": -1.23, "least_direct_gap_slope_with_log_volume_eV": -1.23, "hydrostatic_bulk_modulus_GPa": 13.1}, "measured": ["Measured on Cs2S2O6 (hexagonal): bulk modulus 14.97 GPa (293 K, adiabatic, Hill average of single-crystal constants, optical)."], "structure": {"cell": {"a": 6.349, "c": 11.672}, "sites": [["Cs", "2a", 0, 0, 0], ["Cs", "2b", "1/3", "2/3", 0.2395], ["S", "2b", "1/3", "2/3", 0.7207], ["S", "2b", "1/3", "2/3", 0.9053], ["O", "6c", 0.2044, 0.7956, 0.6909], ["O", "6c", 0.4619, 0.5381, 0.9376]], "relaxed_in": "r²SCAN", "starting_structure": "a measured one from the Crystallography Open Database"}, "ground_state": {"method": "r²SCAN", "program": "dft", "energy_above_hull_meV_per_atom": 18, "band_gap_eV": 6.11, "magnetic_order": "none"}, "notes_on_the_results": {"notes": ["With 2% less and more volume (steps of 0.02 in ln V), and the shape and atoms relaxed, the pressure changes by +0.28 and −0.24 GPa, which is a bulk modulus of 13.1 GPa. Each 1% of volume changes a by 0.15% and c by 0.70%.", "The r²SCAN gap changes by +24 meV when squeezed and by −25 meV when stretched, so dE/d ln V is −1.23 eV and dE/dP is 94.2 meV per GPa.", "The gap stays direct, so the least direct gap has nearly the same slope."]}, "run_times": {"this_property": ["r²SCAN relaxation in a fixed cell, 5 runs (20 atoms, 144 k-points): from 13 s (2 steps) to 28 s (5 steps) on 16 vCPUs (AMD EPYC), summing to 1.7 min.", "r²SCAN single point with band energies, 3 runs (20 atoms, 32 k-points, bands at 34 k-points): 7 to 11 s each on 16 vCPUs, summing to 28 s.", "Together these used 35 vCPU-minutes."]}}